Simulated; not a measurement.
{"formula": "Bi2Mg4O9", "space_group": "P-3c1", "property": "point defect", "of": {"defect": "Cl on O's site", "site": ["O", "12g", 0.0298, 0.3704, 0.9163]}, "method": {"name": "HSE06 supercell at one k-point, with the atoms held where r²SCAN left them after a search in PBEsol, and corrected for its size", "program": "VASP 6.6.1, with our DFT code for the band gap and the permittivities, and pydefect 0.10.1 for the correction", "known_error": "Twenty donors' levels were 0.13 eV from measured ones on average, but the eight deeper than 0.1 eV were 0.3 off and the worst 1.2."}, "notes": ["Charges from +1 to −1 were calculated, in a supercell of 120 atoms whose images lie 10.6 Å apart. There, at one mean-value k-point, away from Γ, VASP relaxed twelve defect structures with PBEsol, and then, with r²SCAN, the best at each charge that the defect held. A relaxation stops, often at its first step in the second functional, once it is predicted to gain under 4 meV more in the first or 8 meV in the second, and that gain is counted. One that runs out of steps may have up to 50 meV left. The size correction (after Kumagai and Oba) uses a static permittivity of 9.8 to 13.7 by axis. Of two sites it is on the one that is lowest at a charge of +1, by 0.10 eV in PBEsol. Its other charges were started only there, and on another site its levels may differ.", "Only the nearest neighbours are listed, so longer bonds may be left out.", "In such a compound of Bi, HSE06's gap may be too wide as well as too narrow, and the levels' depths err with it.", "The remaining notes are on the crystal's structure and ground state.", "The gap in r²SCAN is typically 20 to 30% too narrow, by our tests."], "caution": "Some of these results are doubtful; see the notes after them.", "values": {"host_band_gap_eV": 2.85, "stable_charges": [1, 0], "transition_levels": [{"charges": "+1/0", "above_valence_band_eV": null, "below_conduction_band_eV": null}]}, "structure": {"cell": {"a": 5.287, "c": 14.23}, "sites": [["Bi", "4c", 0, 0, 0.1406], ["Mg", "4d", "1/3", "2/3", 0.0166], ["Mg", "4d", "1/3", "2/3", 0.3124], ["O", "6f", 0.2966, 0, 0.25], ["O", "12g", 0.0298, 0.3704, 0.9163]], "relaxed_in": "r²SCAN", "starting_structure": "a calculated one from the Alexandria database"}, "ground_state": {"method": "r²SCAN", "program": "our DFT code", "energy_above_hull_meV_per_atom": 0, "magnetic_order": "none"}, "notes_on_the_results": {"notes": ["VASP then ran HSE06 on three of the defect's structures and on the perfect cell, with the atoms held. Those are the states that were stable in r²SCAN or might become so, and the hybrid hasn't tested any other charge. The valence-band top is the perfect cell's highest level, moved by r²SCAN's step from its k-point to the true top, and the gap of 2.8 eV is HSE06's by our DFT code. These values leave out spin–orbit coupling, which widens the ground state's gap by 0.04 eV.", "A carrier that is widely spread in r²SCAN isn't shown to be localised in the hybrid. In so small a cell its exchange with itself and the size correction then make its level too deep, so that isn't settled.", "As the Fermi level rises through the gap, the defect's charge goes from +1 to 0. (+1/0) isn't settled, and came out 2.61 eV above the valence-band top and 0.24 eV below the conduction-band bottom. No negative state was found to be stable in the gap (though the crossing (0/−1) lies only 0.32 eV inside the conduction band).", "Counting from the valence-band top, the study from r²SCAN's energies, in the same gap, has (+1/0) not settled.", "At a charge of +1, it has 3 Mg at 2.30 to 2.43 Å and 1 Bi at 2.47 Å, where O had 1 Bi at 2.05 Å and 3 Mg at 2.06 to 2.17 Å. At a charge of 0, with one unpaired electron and 65% of the atoms' spin on two O and one Bi, it has 3 Mg at 2.28 to 2.41 Å, 1 Bi at 2.54 Å and 1 O at 2.78 Å, where O had 1 Bi at 2.05 Å, 3 Mg at 2.06 to 2.17 Å and 1 O at 2.75 Å.", "At a charge of 0 the structure wasn't relaxed in the hybrid, and may spread the electron too far in so polar a crystal, so its level may be deeper."]}, "run_times": {"this_property": ["Our DFT code, HSE06 single point with band energies (30 atoms, 36 k-points, bands at 1 k-point): 78 s on 16 vCPUs (AMD EPYC).", "Our DFT code, r²SCAN single point with band energies (30 atoms, 72 k-points, bands at 4 k-points): 20 s on 4 vCPUs (AMD EPYC).", "Our DFT code, r²SCAN DFPT Γ-point phonons, permittivity and Born charges with their ground state (30 atoms, 50 k-points, further k-points of its own for the field's response): 2.0 min on 16 vCPUs (AMD EPYC).", "pydefect, finite-size charge corrections, 17 runs: 2 to 4 s each on 4 vCPUs (AMD EPYC), summing to 42 s.", "Its runs, timed or not, include those on the perfect crystal, and the semilocal search for the defect's structures."]}}